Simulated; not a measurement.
{"material": "amorphous C₄₄Si₃₆H₂₀ at 2.317 g/cm³", "nominal_atomic_percent": {"C": 44.0, "H": 20.0, "Si": 36.0}, "how_its_cells_were_made": "Learned potentials (NEPs) cooled 6 melts of about 118 atoms (starting temperature 3600 to 4000 K) at 7.9 to 34 K/ps, at the stated density. Of several coolings of each, the amorphous one of lowest energy was annealed by the learned potential PET-MAD. The amorphous ones were 6 from the NEP fitted to PBEsol. VASP, in r²SCAN+rVV10 without spin, then relaxed each glass's atoms at 0 K. Springs hindered gas molecules from forming while it was hot. The density is an input. So fast a quench leaves far more dangling bonds than a real film has, and the composition may really crystallise or unmix.", "cell": "Number 5 of 6. One cell's values scatter about the glass's.", "atoms_in_the_cell": {"C": 50, "H": 22, "Si": 41}, "structure": {"method": "A learned potential's quench, last relaxed in r²SCAN+rVV10 by our DFT code.", "cubic_cell_side_angstrom": 10.834, "positions_angstrom": {"C": [[5.55, 2.62, 0.42], [7.53, 5.94, 5.97], [1.44, 8.72, 2.79], [2.45, 4.94, 6.49], [7.46, 7.27, 9.15], [5.03, 8.2, 2.18], [3.58, 1.0, 9.39], [7.09, 10.41, 2.5], [8.25, 2.86, 6.51], [2.9, 7.46, 5.42], [2.57, 7.24, 8.2], [0.66, 4.28, 9.55], [6.33, 0.54, 9.06], [0.5, 3.08, 4.83], [6.16, 0.88, 5.06], [6.69, 10.46, 1.02], [2.18, 4.98, 3.37], [1.41, 0.85, 2.47], [10.58, 3.06, 2.11], [3.37, 10.41, 4.57], [6.14, 1.84, 8.14], [3.46, 2.07, 6.4], [1.25, 0.48, 7.49], [3.68, 0.03, 1.38], [0.69, 1.4, 10.35], [0.92, 6.4, 0.7], [8.99, 2.18, 9.33], [3.88, 4.1, 9.06], [2.7, 3.16, 0.86], [7.98, 4.06, 3.56], [10.65, 6.93, 6.65], [5.01, 5.2, 4.36], [7.6, 2.84, 2.76], [4.53, 8.83, 10.03], [7.2, 6.85, 2.92], [4.2, 2.34, 3.29], [8.54, 1.9, 10.79], [9.38, 1.04, 4.44], [6.18, 8.59, 4.93], [2.34, 6.31, 0.2], [10.28, 6.02, 3.31], [5.11, 6.69, 7.76], [5.77, 5.95, 0.07], [4.25, 9.89, 7.11], [1.62, 9.49, 10.42], [8.81, 5.05, 0.77], [7.0, 4.6, 8.94], [5.58, 4.04, 5.32], [0.57, 1.94, 7.33], [5.01, 4.85, 2.76]], "H": [[5.31, 4.32, 6.35], [0.67, 9.36, 3.27], [9.82, 6.29, 9.54], [10.14, 6.45, 4.31], [0.69, 4.87, 8.63], [0.52, 10.53, 7.26], [7.2, 10.78, 8.74], [9.1, 1.03, 0.35], [8.11, 8.14, 9.05], [4.11, 8.24, 2.79], [10.71, 0.7, 10.58], [9.94, 8.17, 1.72], [10.3, 7.17, 7.66], [2.2, 5.79, 2.64], [7.38, 9.85, 0.4], [9.02, 1.21, 8.79], [8.48, 6.44, 5.84], [0.57, 9.2, 10.29], [10.18, 5.99, 6.36], [7.08, 8.77, 5.55], [10.34, 7.72, 5.97], [3.07, 6.38, 1.03]], "Si": [[9.96, 2.16, 5.82], [8.87, 3.18, 1.31], [8.58, 5.63, 2.64], [5.48, 4.26, 10.08], [1.91, 10.12, 1.43], [3.24, 0.75, 3.05], [7.69, 3.05, 8.33], [6.36, 6.66, 4.65], [6.63, 8.73, 3.11], [5.6, 7.36, 9.58], [4.76, 2.37, 5.04], [1.65, 6.68, 6.72], [2.7, 7.96, 9.93], [1.84, 0.31, 9.38], [7.49, 4.17, 5.33], [4.72, 10.37, 8.9], [3.61, 5.56, 7.93], [1.77, 3.11, 6.26], [2.9, 0.26, 6.42], [6.9, 1.6, 6.49], [5.76, 3.12, 2.27], [0.4, 4.35, 3.43], [2.61, 8.78, 4.23], [3.86, 1.69, 0.31], [10.82, 1.69, 3.48], [5.13, 10.1, 5.38], [7.68, 0.97, 3.65], [3.9, 8.0, 7.06], [5.65, 6.39, 1.87], [4.96, 9.58, 0.91], [2.42, 4.44, 10.32], [0.01, 2.58, 9.07], [10.46, 5.48, 10.64], [1.12, 2.21, 1.17], [6.77, 1.21, 10.82], [0.28, 7.31, 2.14], [4.18, 2.35, 8.19], [3.16, 5.61, 4.86], [3.37, 3.87, 2.51], [7.6, 5.75, 10.32], [6.88, 6.11, 7.73]]}}, "density": {"method": "It's an input.", "g_per_cm3": 2.32}, "pressure": {"method": "The static pressure at that density, in r²SCAN+rVV10 by our DFT code.", "known_error": "It was within 1.5 GPa of VASP's in 19 films. It depends on the quench, and isn't a prediction of a deposited film's stress.", "gpa": -7.0}, "thermal_conductivity": {"method": "Calculated by the harmonic theory of Allen and Feldman, in r²SCAN+rVV10 without spin, by our plane-wave PAW DFT code. That relaxed the cell's atoms again at its volume, to 0.003 eV/Å, and found its force constants by perturbation theory, at 500 eV and the k-point (¼, ¼, ¼). They were interpolated to 4×4×4 wavevectors. The long-ranged forces of the Born charges are left out in this cell, where the filled and empty levels at that k-point, which may be a defect's, lie within 0.5 eV, and the levels there are smeared by 0.05 eV. A mode's diffusivity sums its couplings to the others by the heat flux, and we gave that sum's delta function a Gaussian's standard deviation of 1.8 meV, which is four spacings of the lower half of the modes. The modes have Bose–Einstein statistics, and the structure is frozen at every temperature. Anharmonicity, the long free paths of sound waves, any electrons' heat and a film's interfaces are left out.", "known_error": "It failed its check, and can read far too low. For 17 films of silicon nitride, silicon and carbon at room temperature, it gave a median 0.7 of the measured value, and 0.4 to 1.0 for eight in ten. It told them apart no better than one constant does. Hydrogenated silicon came out at a third of the measured value, and a bulk diamond-like carbon at under a tenth. Three carbon films read 0.8 to 1.5 at room temperature, and 0.4 to 0.9 at 100 K.", "cautions": ["Some of these results are doubtful; see the notes after them."], "at_300_k_w_per_m_k": 1.1, "along_x_y_and_z_at_300_k_w_per_m_k": [0.888, 1.12, 1.31], "by_temperature_w_per_m_k": {"100 K": 0.453, "150 K": 0.706, "200 K": 0.888, "250 K": 1.01, "300 K": 1.1, "400 K": 1.22, "500 K": 1.28, "600 K": 1.32}, "notes_on_the_results": {"cautions": ["In this cell, halving or doubling the Gaussian changes the value at 300 K by 12%.", "In this cell, halving or doubling the Gaussian changes the value at 100 K by 25%."]}}, "run_times": ["r²SCAN+rVV10 relaxation, perturbation theory and Allen–Feldman sums in our DFT code (113 atoms): 506 s on 16 vCPUs (AMD EPYC)."]}